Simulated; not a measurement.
{"formula": "TiCoSb", "space_group": "F-43m", "property": "sound speeds, the Debye temperature, and rough estimates of the thermal conductivity", "method": {"name": "Christoffel's equation for sound, starting from the crystal as relaxed in vdW-DF-cx", "program": "VASP 6.6.1", "run_in": "vdW-DF-cx", "by_quantity": ["Debye temperature, longitudinal speed of sound, transverse speed of sound: vdW-DF-cx, from the elastic constants"], "in_general": "The elastic constants, from strained cells in the ground state's own method, give the speeds and the Debye temperature. Cahill's model gives the conductivity of a glass, and Slack's formula a rough one for the crystal, with no scattering calculated and the anharmonicity guessed from Poisson's ratio. In our test on 51 measured crystals, with r²SCAN's elastic constants, Slack's was typically off by a factor of 2.6, either way. The ground state's own program gives the stresses. Our own scripts fit the elastic constants to them, and apply the published formulas."}, "structure": {"cell": {"a": 5.829}, "sites": [["Ti", "4a", 0, 0, 0], ["Co", "4c", 0.25, 0.25, 0.25], ["Sb", "4b", 0.5, 0.5, 0.5]], "relaxed_in": "vdW-DF-cx", "starting_structure": "a calculated one from the Materials Project"}, "values": {"longitudinal_sound_speed_of_a_polycrystal_in_km/s": 5.84, "shear_sound_speed_of_a_polycrystal_in_km/s": 3.23, "Debye_mean_of_the_sound_speeds_in_km/s": 3.6, "highest_sound_speed_in_any_direction_in_km/s": 6.06, "lowest_sound_speed_in_any_direction_in_km/s": 3.05, "acoustic_impedance_of_a_polycrystal_in_MRayl": 44.8, "Debye_temperature_from_the_elastic_constants_in_K": 421, "least_lattice_thermal_conductivity_at_300_K_by_Cahill's_model_in_W/(m_K)": 0.93, "lattice_thermal_conductivity_at_300_K_by_Slack's_formula_in_W/(m_K)": 26.8}, "notes_on_the_results": {"notes": ["Sound, from the elastic constants by VASP's vdW-DF-cx: in a polycrystal 5.84 km/s lengthwise and 3.23 in shear, from a bulk modulus of 155 GPa, a shear modulus of 80.2 GPa and a density of 7.66 g/cm³. Its acoustic impedance is 44.8 MRayl.", "The three waves' speeds in km/s are 6.06, 3.05 and 3.05 along a. Over all directions they range from 3.05 to 6.06.", "Debye temperature: 421 K, from a mean speed of 3.60 km/s, which is over the single crystal's directions and weights the slowest waves most.", "Cahill's model gives 0.93 W/(m K) at 300 K for the conductivity that its lattice would have as a glass, which is roughly the least that it could have.", "Slack's formula gives 27 W/(m K) at 300 K, for 3 atoms in the primitive cell and a Grüneisen parameter of 1.65, which is only guessed from Poisson's ratio, 0.28. No scattering of phonons was calculated."]}, "run_times": {"this_calculation": ["The learned potential PET-OMat, finite-difference Hessian to precondition DFT's relaxation, 2 runs (3 atoms): 8 to 9 s each on 4 vCPUs (AMD EPYC).", "VASP, vdW-DF-cx relaxation in a fixed cell for the elastic constants, 2 runs (3 atoms, 7×7×7 k-mesh, 3 steps): 58 to 93 s each on 16 vCPUs (AMD EPYC).", "Together these used 41 vCPU-minutes."]}}